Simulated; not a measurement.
{"material": "amorphous SiO₂/largely crystalline HfO₂ with an oxide layer of 75% Pm and 25% Ce", "family": "dipole layers between amorphous silica and largely crystalline hafnia", "design": {"dopant": "Ce", "codopant": "Pm", "share": 75}, "added_cations_1e14_per_cm2": {"Ce": 1.81, "Pm": 5.44}, "method": "Learned potentials made this structure. NEP89 quenched the two films, and PET-MAD relaxed them, and then, with every mass set to 25 u, melted the middle of the stack at 5000 K, held it at 3200 K for 4.5 ps, cooled it to 1400 K in 9 ps and then to 100 K, and relaxed it. r²SCAN in our DFT code at 500 eV (PAW, Γ point, dipole correction) then relaxed it for up to 12 steps, towards 0.12 eV/Å. Atoms tagged 0 stayed where the potentials put them, and those tagged 2 moved as one body. The undoped stacks' and crystalline oxides' values were calculated beforehand in our DFT code, with the same PAW files. A threshold shift is the vacuum step of a blank, which is the same stack with a layer of HfO₂, less this stack's. The learned potential is poor for open 4f shells, so it melted La in place of Pm, and only the DFT relaxation tells the two apart. There Pm is trivalent, with its 4f electrons held in the core, so their levels are left out of the gap.", "check_against_measurements": "This method missed its check: for six elements, differences between mean shifts were 0.32 V off, where 0.25 was allowed and predicting no change gives 0.44. That supports a large change's direction, and not its size. The other quantities are unchecked. No measured shift was compared for Ce. No measured shift was compared for Pm.", "limits": "There is no silicon channel, gate metal or fixed charge, and the layer was put at the interface by hand. The potentials have no explicit long-range electrostatics. PET-MAD's energies favour large dipoles more than r²SCAN's do, so it probably exaggerates differences between layers. The slab's free faces can set its gap. The melt's height is fixed by an assumed volume for each oxide, which the added thickness mostly repeats.", "note": "This is one small glass. Its step scatters from glass to glass by 0.6 to 1.2 V, depending on the layer, so only the mean of many is a prediction. A state's shares are as our DFT code divides it among the atoms, and another division would give other shares.", "caution": "Some of these results are doubtful; see the notes after them.", "zero_of_the_shifts": "The blank only adds HfO₂ to HfO₂, which should shift nothing, yet its vacuum step lies 0.26 ± 0.05 V from that of the stack with no layer, for an unknown cause. So the zero of these shifts is unsure by about that much, and those from the blank were mostly more negative than the measured ones.", "threshold_shift_of_all_cells_V": {"mean": -0.546, "standard_error": 0.064, "cells": 127, "mean_from_the_stack_with_no_layer": -0.279}, "r2SCAN": {"vacuum_step_hafnia_less_silica_eV": -0.655, "slab_gap_eV": 2.288, "highest_filled_state_shares": {"Si": 0.01, "O": 0.93, "Hf": 0.02, "Ce": 0.02, "Pm": 0.01}, "lowest_empty_state_shares": {"Si": 0.0, "O": 0.04, "Hf": 0.0, "Ce": 0.96, "Pm": 0.0}, "threshold_shift_V": -1.178, "largest_force_left_eV_per_angstrom": 0.079, "dopants": {"Ce": {"effective_coordination_number": 4.67, "oxygen_bond_angstrom": 2.211, "share_of_its_oxygens_on_Si": 0.3, "share_of_its_oxygens_on_Hf": 0.4}, "Pm": {"effective_coordination_number": 5.57, "oxygen_bond_angstrom": 2.385, "share_of_its_oxygens_on_Si": 0.52, "share_of_its_oxygens_on_Hf": 0.35}}, "Si_O_Si_bridges": 42, "oxygens_on_one_Si": 12, "O_O_bonds": 0}, "structure_from_the_learned_potentials": {"cell_angstrom": [10.5, 10.5, 30.0], "elements": "Si O O O O Si O Si O O O O O O O O Si O O O O Si Si O Si Si Si Si O O O O O O O O O Si O O O Si Si O O O Si O Si Si Si Si O O Si O O O O O O O Si Si O O Si Si O Si O O Hf O O O Hf O O Hf O Hf Hf Hf O O O Hf Hf Hf O O O O O O O O O O O Hf O Hf Hf O O O Hf Hf O Hf O Hf O O O O O Hf Hf O O O O O Hf O O O O Hf Hf O Hf O O O O O O O Hf Hf Ce O O Pm O O O O Pm Pm O Pm O O O Pm O O O Ce Pm", "tags": "111110011001101000000000011101110111111111001001100110110110101100000001212111111121211212121212122122221121111111212222212221112212211122221222111111111111111111111", "positions_angstrom": [[2.622, 9.56, 11.186], [5.889, 4.1, 11.9], [7.062, 5.045, 14.047], [1.598, 10.187, 10.137], [4.007, 10.257, 10.728], [8.188, 0.898, 7.099], [1.486, 5.811, 5.45], [7.536, 8.87, 14.029], [2.592, 7.954, 11.207], [5.612, 6.841, 7.447], [10.018, 4.666, 8.71], [8.103, 1.173, 11.301], [5.42, 0.506, 15.68], [2.063, 1.444, 8.07], [8.978, 9.34, 10.524], [3.98, 1.221, 6.122], [5.26, 0.381, 6.692], [0.76, 6.857, 7.766], [5.217, 0.581, 8.293], [10.128, 4.132, 6.203], [8.543, 2.496, 7.426], [6.962, 6.324, 8.245], [1.515, 7.2, 6.36], [6.756, 0.891, 6.287], [4.861, 9.972, 9.401], [2.715, 6.329, 11.121], [9.458, 0.313, 11.058], [0.892, 10.109, 13.631], [9.312, 0.175, 6.125], [7.431, 9.766, 17.218], [3.631, 5.385, 14.725], [2.469, 3.144, 13.391], [3.102, 7.544, 6.573], [8.342, 7.508, 13.545], [5.395, 1.402, 12.316], [4.266, 5.948, 10.822], [6.295, 9.441, 10.0], [2.47, 4.689, 13.843], [6.74, 6.513, 11.864], [10.262, 1.264, 9.931], [6.463, 5.45, 9.532], [6.927, 1.028, 12.436], [1.259, 4.335, 6.164], [4.125, 8.691, 8.708], [1.688, 5.759, 9.99], [7.865, 5.227, 7.38], [2.407, 1.551, 6.44], [1.038, 4.939, 14.632], [1.028, 0.813, 16.454], [0.943, 5.465, 8.587], [9.067, 4.085, 7.459], [7.775, 9.167, 9.41], [6.998, 9.975, 12.939], [0.387, 9.993, 7.989], [7.887, 6.068, 12.956], [0.704, 8.723, 14.386], [1.448, 0.438, 5.744], [9.501, 2.982, 15.221], [6.385, 8.256, 14.978], [7.754, 7.709, 8.678], [2.293, 10.119, 12.696], [8.077, 10.421, 8.444], [5.808, 5.489, 11.02], [6.359, 3.65, 13.415], [0.643, 8.482, 5.807], [5.111, 9.277, 6.368], [0.287, 9.986, 6.366], [4.492, 8.036, 7.251], [2.027, 2.975, 5.706], [0.948, 0.635, 8.991], [1.867, 4.512, 7.667], [1.249, 0.809, 14.741], [8.413, 9.88, 23.011], [3.483, 6.628, 17.168], [4.532, 9.873, 24.497], [6.212, 4.811, 18.802], [9.897, 1.152, 20.473], [6.178, 1.124, 18.883], [8.83, 4.541, 18.929], [2.228, 6.264, 18.763], [6.016, 6.391, 20.702], [4.925, 8.145, 20.411], [0.578, 1.118, 24.108], [2.382, 9.831, 19.049], [7.298, 1.131, 22.728], [8.771, 6.369, 20.84], [1.0, 4.617, 18.608], [5.83, 1.126, 24.122], [7.55, 6.417, 19.144], [3.17, 6.364, 23.017], [5.959, 9.907, 20.702], [1.723, 9.866, 24.536], [3.389, 2.922, 20.86], [4.532, 6.367, 24.499], [3.577, 4.444, 18.733], [1.725, 6.363, 24.536], [3.344, 1.184, 18.948], [6.978, 6.379, 24.55], [1.728, 2.864, 24.535], [3.459, 6.439, 20.537], [4.582, 4.623, 22.534], [0.58, 8.116, 24.113], [4.578, 1.121, 22.536], [0.58, 4.616, 24.111], [2.282, 2.928, 18.97], [3.416, 9.867, 20.914], [4.535, 2.875, 24.491], [7.209, 3.216, 17.079], [7.341, 2.921, 19.108], [10.293, 8.085, 20.421], [8.673, 1.239, 18.902], [4.788, 1.161, 20.425], [0.766, 6.264, 20.527], [10.155, 4.591, 20.414], [9.825, 1.13, 22.524], [0.706, 2.711, 20.251], [9.83, 8.125, 22.529], [4.583, 8.116, 22.539], [9.783, 9.88, 24.482], [5.829, 4.626, 24.124], [8.416, 6.379, 23.017], [1.956, 10.126, 17.064], [7.3, 8.127, 22.731], [6.978, 2.877, 24.544], [6.975, 9.877, 24.541], [8.71, 9.898, 20.897], [4.832, 4.712, 20.382], [3.637, 8.794, 15.198], [2.052, 1.116, 22.72], [9.784, 6.374, 24.49], [5.912, 2.948, 20.581], [8.414, 2.88, 23.013], [3.168, 9.867, 23.018], [1.346, 8.081, 19.019], [7.42, 9.948, 19.237], [3.992, 8.735, 18.683], [9.827, 4.628, 22.528], [2.056, 8.114, 22.727], [7.3, 4.633, 22.733], [2.052, 4.615, 22.722], [8.672, 2.907, 20.908], [9.786, 2.876, 24.484], [5.831, 8.123, 24.126], [3.168, 2.868, 23.013], [5.241, 9.14, 16.602], [2.269, 5.683, 12.519], [7.461, 2.36, 13.386], [9.499, 8.511, 16.576], [10.302, 0.222, 12.485], [7.898, 6.26, 17.074], [0.73, 6.722, 16.836], [9.087, 5.134, 12.49], [5.727, 4.995, 16.377], [9.891, 4.679, 16.704], [0.683, 10.128, 20.217], [10.262, 3.326, 13.257], [5.316, 3.259, 14.565], [6.399, 8.107, 18.908], [8.984, 8.171, 18.928], [7.863, 1.289, 15.971], [8.628, 9.747, 14.803], [1.465, 2.229, 17.146], [10.017, 0.372, 16.724], [2.32, 7.22, 15.419], [3.919, 1.309, 14.063]]}, "structure_after_r2SCAN": {"cell_angstrom": [10.5, 10.5, 30.0], "elements": "Si O O O O Si O Si O O O O O O O O Si O O O O Si Si O Si Si Si Si O O O O O O O O O Si O O O Si Si O O O Si O Si Si Si Si O O Si O O O O O O O Si Si O O Si Si O Si O O Hf O O O Hf O O Hf O Hf Hf Hf O O O Hf Hf Hf O O O O O O O O O O O Hf O Hf Hf O O O Hf Hf O Hf O Hf O O O O O Hf Hf O O O O O Hf O O O O Hf Hf O Hf O O O O O O O Hf Hf Ce O O Pm O O O O Pm Pm O Pm O O O Pm O O O Ce Pm", "tags": "111110011001101000000000011101110111111111001001100110110110101100000001212111111121211212121212122122221121111111212222212221112212211122221222111111111111111111111", "positions_angstrom": [[2.609, 9.727, 11.224], [5.856, 4.298, 11.818], [7.088, 5.29, 13.882], [1.568, 10.247, 10.15], [4.01, 10.329, 10.711], [8.188, 0.898, 7.099], [1.486, 5.811, 5.45], [7.289, 9.153, 13.861], [2.543, 8.122, 11.288], [5.612, 6.841, 7.447], [10.018, 4.666, 8.71], [7.919, 1.342, 11.136], [5.393, 1.036, 15.413], [2.063, 1.444, 8.07], [8.929, 9.469, 10.555], [3.98, 1.221, 6.122], [5.26, 0.381, 6.692], [0.76, 6.857, 7.766], [5.217, 0.581, 8.293], [10.128, 4.132, 6.203], [8.543, 2.496, 7.426], [6.962, 6.324, 8.245], [1.515, 7.2, 6.36], [6.756, 0.891, 6.287], [4.861, 9.972, 9.401], [2.712, 6.506, 11.095], [9.31, 0.526, 10.943], [0.761, 10.618, 13.489], [9.312, 0.175, 6.125], [7.262, 10.404, 16.954], [3.652, 5.878, 14.777], [2.481, 3.532, 13.561], [3.102, 7.544, 6.573], [8.209, 7.814, 13.476], [5.243, 1.691, 12.198], [4.272, 6.193, 10.77], [6.277, 9.412, 9.976], [2.521, 5.092, 13.948], [6.797, 6.704, 11.697], [10.201, 1.338, 9.787], [6.431, 5.446, 9.488], [6.758, 1.229, 12.305], [1.259, 4.335, 6.164], [4.125, 8.691, 8.708], [1.714, 5.847, 9.972], [7.865, 5.227, 7.38], [2.407, 1.551, 6.44], [1.052, 5.385, 14.649], [0.808, 1.48, 16.202], [0.943, 5.465, 8.587], [9.067, 4.085, 7.459], [7.77, 9.173, 9.419], [6.719, 10.134, 12.678], [0.387, 9.993, 7.989], [7.929, 6.344, 12.835], [0.484, 9.297, 14.324], [1.448, 0.438, 5.744], [9.392, 3.522, 15.118], [6.146, 8.508, 14.814], [7.754, 7.709, 8.678], [2.204, 10.474, 12.631], [8.077, 10.421, 8.444], [5.795, 5.668, 10.954], [6.33, 3.878, 13.322], [0.643, 8.482, 5.807], [5.111, 9.277, 6.368], [0.287, 9.986, 6.366], [4.492, 8.036, 7.251], [2.027, 2.975, 5.706], [0.948, 0.635, 8.991], [1.867, 4.512, 7.667], [1.038, 1.432, 14.477], [8.224, 10.668, 22.686], [3.2, 7.53, 16.97], [4.343, 10.661, 24.172], [5.994, 5.543, 18.401], [9.712, 1.926, 20.154], [6.001, 1.847, 18.578], [8.624, 5.271, 18.618], [1.981, 7.007, 18.544], [5.826, 7.105, 20.362], [4.755, 8.894, 20.109], [0.389, 1.907, 23.783], [2.214, 10.602, 18.739], [7.109, 1.919, 22.402], [8.562, 7.12, 20.514], [0.753, 5.359, 18.328], [5.641, 1.914, 23.796], [7.366, 7.128, 18.816], [2.981, 7.152, 22.692], [5.792, 10.651, 20.408], [1.534, 10.654, 24.21], [3.196, 3.701, 20.542], [4.344, 7.156, 24.173], [3.308, 5.237, 18.453], [1.536, 7.152, 24.21], [3.16, 1.969, 18.642], [6.789, 7.168, 24.224], [1.539, 3.653, 24.209], [3.259, 7.231, 20.254], [4.394, 5.412, 22.208], [0.392, 8.905, 23.787], [4.39, 1.909, 22.211], [0.391, 5.405, 23.786], [2.061, 3.68, 18.69], [3.237, 10.653, 20.595], [4.346, 3.664, 24.165], [7.116, 3.844, 16.756], [7.157, 3.644, 18.778], [10.105, 8.894, 20.096], [8.5, 1.976, 18.561], [4.606, 1.911, 20.104], [0.556, 7.047, 20.225], [9.94, 5.36, 20.112], [9.636, 1.919, 22.199], [0.509, 3.482, 19.987], [9.641, 8.913, 22.203], [4.394, 8.904, 22.214], [9.594, 10.668, 24.157], [5.64, 5.414, 23.798], [8.227, 7.168, 22.691], [1.882, 10.909, 16.762], [7.112, 8.916, 22.406], [6.789, 3.666, 24.218], [6.786, 10.666, 24.215], [8.552, 10.652, 20.57], [4.627, 5.457, 20.039], [3.47, 9.51, 14.924], [1.863, 1.904, 22.395], [9.595, 7.163, 24.164], [5.713, 3.716, 20.234], [8.225, 3.669, 22.687], [2.98, 10.655, 22.693], [1.156, 8.864, 18.698], [7.244, 10.681, 18.939], [3.865, 9.563, 18.393], [9.638, 5.416, 22.202], [1.867, 8.903, 22.402], [7.111, 5.421, 22.407], [1.863, 5.404, 22.396], [8.467, 3.666, 20.578], [9.597, 3.664, 24.159], [5.642, 8.912, 23.8], [2.979, 3.656, 22.688], [5.09, 9.705, 16.366], [2.302, 5.895, 12.51], [7.349, 2.522, 13.299], [9.28, 9.078, 16.303], [10.176, 0.621, 12.344], [7.821, 6.936, 16.739], [0.465, 7.39, 16.512], [9.212, 5.491, 12.455], [5.804, 5.562, 15.994], [9.728, 5.331, 16.49], [0.51, 10.923, 19.887], [10.444, 3.776, 13.325], [5.24, 3.64, 14.452], [6.224, 8.822, 18.614], [8.806, 8.891, 18.611], [7.749, 1.835, 15.753], [8.29, 10.183, 14.574], [1.131, 2.91, 16.935], [9.844, 0.88, 16.431], [2.152, 7.848, 15.199], [3.84, 1.66, 13.942]]}, "notes_on_the_results": {"known_limit": "Where our DFT code holds a lanthanide's 4f shell in the core, it uses pslibrary's PAW files with an added f projector. That projector was set by agreement with VASP, so a repeat in VASP isn't wholly independent. "}, "run_times": ["melt and quench of 2 cells with the learned potential PET-MAD, 64 runs (165 atoms): 2,588 to 6,067 s each on 4 vCPUs (AMD EPYC, Intel Xeon).", "r²SCAN relaxation in our DFT code, 128 runs (165 atoms): 529 to 2,604 s each on 16 vCPUs (AMD EPYC, Intel Xeon).", "HSE06 single point in our DFT code, 4 runs (165 atoms): 817 to 1,322 s each on 16 vCPUs (AMD EPYC, Intel Xeon)."]}